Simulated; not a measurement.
{"formula": "Zr2Co3Ga4", "space_group": "Fmmm", "property": "altermagnetism and spin splitting", "method": {"name": "r²SCAN", "program": "dft", "known_error": "Its classing of a given order agreed with a second analysis for all 137 antiferromagnets in our tests, so it is as sure as the calculated order and structure."}, "notes": ["The remaining notes are on the crystal's structure and ground state.", "r²SCAN puts the magnetic metals Cr, Fe and Co too low in energy beside many of their compounds, so one that has been made can seem unstable, most of all where that element is among its competing phases.", "r²SCAN can give a metal moments that are too large, or that the real one lacks, and can choose the wrong order."], "caution": "The crystal's structure or ground state is in some doubt; see the notes after the results.", "structure": {"cell": {"a": 5.072, "b": 8.709, "c": 12.073}, "sites": [["Zr", "8i", 0, 0, 0.3776], ["Co", "4a", 0, 0, 0], ["Co", "8e", 0.25, 0.25, 0], ["Ga", "16m", 0, 0.1665, 0.1628]], "relaxed_in": "r²SCAN", "starting_structure": "a calculated one from the Alexandria database"}, "values": {"is_altermagnet": false, "largest_spin_moment_within_a_sphere_μB": 1.11}, "ground_state": {"method": "r²SCAN", "program": "dft", "energy_above_hull_meV_per_atom": 112, "magnetic_order": "antiferromagnetic"}, "notes_on_the_results": {"notes": ["In the calculated order, spins are opposed in half of the Co1–Co2 pairs at 2.52 Å and in all of the Co2–Co2 pairs at 2.54 Å. An element's sites are numbered as they come in the structure. The real crystal's pattern can be another.", "It isn't an altermagnet, since a translation takes one spin's atoms to the other's, which makes the two spins' bands the same at every k-point. None of the orders that were searched is one.", "The remaining notes are on the crystal's structure and ground state.", "In its magnetic order, a distortion shifts atoms by up to 0.01 Å, which is averaged out in the structure that is given."]}}